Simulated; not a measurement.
{"formula": "LaYSc2Co", "space_group": "P4/mmm", "property": "relaxed structure and formation energy", "method": {"name": "r²SCAN", "program": "dft", "known_error": "On alloys and other crystals with few anions or none in our tests, it missed measured formation enthalpies by 0.05 eV per atom and volumes by 1.5% on average. Its competing phases and elements may have used any of our builds. Put on one zero, their energies agreed within 0.13 meV per atom in nine of ten, but about one magnetic run in fifty ended in another state."}, "notes": ["A learned potential took the relaxation's first steps, and DFT finished it. No distortion of lower symmetry was looked for, except any that an order of spins or orbitals brings, so the crystal may be unstable against one.", "The hull is built from a list of measured and predicted phases of these elements, in the same method. Most of those were relaxed by a learned potential and then loosely by DFT, which in a few left the potential's cell as it was.", "In our tests the cohesive energies of 22 transition metals missed by 0.4 eV per atom on average, and a compound carries its elements' errors in proportion.", "The states at the Fermi level are averaged over about 0.1 eV.", "Our list of phases has no other structure of this formula, so none was compared.", "r²SCAN puts the magnetic metals Cr, Fe and Co too low in energy beside many of their compounds, so one that has been made can seem unstable, most of all where that element is among its competing phases. In our tests, the formation energies of CoSb, Co₂P, Zr₂Co, HfCo₂, FeGe, FeSi and Cr₃Si lay about 0.1 to 0.2 eV per atom above measured ones, but those of Pt's alloys with Cr or Fe (CrPt₃, FePt, FePt₃ and Fe₃Pt) lay about as far below."], "structure": {"cell": {"a": 5.036, "c": 5.232}, "sites": [["La", "1a", 0, 0, 0], ["Y", "1c", 0.5, 0.5, 0], ["Sc", "2e", 0, 0.5, 0.5], ["Co", "1d", 0.5, 0.5, 0.5]], "relaxed_in": "r²SCAN", "before_relaxation": {"source": "a calculated one from the Alexandria database", "space_group": "P4/mmm", "cell": {"a": 5.045, "c": 5.238}, "sites": [["La", "1a", 0, 0, 0], ["Y", "1c", 0.5, 0.5, 0], ["Sc", "2e", 0, 0.5, 0.5], ["Co", "1d", 0.5, 0.5, 0.5]]}}, "values": {"formation_energy_eV_per_atom": -0.013, "energy_above_hull_meV_per_atom": 106, "cohesive_energy_eV_per_atom": 4.18, "band_gap_eV": 0.0, "states_at_fermi_level_per_eV_per_atom": 1.1, "unenhanced_sommerfeld_coefficient_mJ_per_K2_per_mol_of_atoms": 2.58, "density_g_per_cm3": 4.71, "volume_Å3_per_atom": 26.54, "magnetic_order": "none", "dimensions_of_bonding": 3, "is_polar": false, "nearest_neighbours_Å": {"Sc–Co": 2.52, "Y–Co": 2.62, "La–Y": 3.56}, "neighbours": {"La": "4 Y at 3.56 Å and 8 Sc at 3.63 Å [cuboctahedron]", "Y": "2 Co at 2.62 Å (180° apart), 4 La at 3.56 Å and 8 Sc at 3.63 Å", "Sc": "2 Co at 2.52 Å (180° apart), 4 Sc at 3.56 Å, 4 La at 3.63 Å and 4 Y at 3.63 Å", "Co": "4 Sc at 2.52 Å and 2 Y at 2.62 Å"}, "lowest_mixture_of_other_formulas": [{"formula": "ScCo", "space_group": "Pm-3m", "share_of_atoms": 0.4, "formation_energy_eV_per_atom": -0.295, "structure_is_from": "the Materials Project"}, {"formula": "La", "share_of_atoms": 0.2}, {"formula": "Sc", "share_of_atoms": 0.2}, {"formula": "Y", "share_of_atoms": 0.2}], "energy_above_that_mixture_meV_per_atom": 106}, "notes_on_the_results": {"notes": ["The formation energy is relative to double hcp La, hcp Y (ferromagnetic in r²SCAN, unlike the real metal; the moments lower that metal by about 40 meV per Y atom), hcp Sc (ferromagnetic in r²SCAN, unlike the real metal; the moments lower that metal by about 40 meV per Sc atom) and ferromagnetic fcc Co (lower in r²SCAN than its usual form).", "No lower state came from starting with parallel or opposed spins."]}, "run_times": {"relaxation_and_ground_state": ["The learned potential PET-OMat, first guess at the structure, which DFT may not use (5 atoms): 9 s on 4 vCPUs (Intel Xeon).", "r²SCAN single point, 20 runs: from 8 s (5 atoms, 392 k-points, light settings) to 53 s (10 atoms, 160 k-points, spin-polarised, light settings) on 4 vCPUs (Intel Xeon), summing to 7.1 min.", "r²SCAN relaxation (5 atoms, 288 k-points, 4 steps): 15 s on 4 vCPUs (Intel Xeon).", "r²SCAN single point with band energies (5 atoms, 320 k-points, bands at 168 k-points): 17 s on 4 vCPUs (Intel Xeon).", "Together these used 31 vCPU-minutes."]}}